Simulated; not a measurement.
{"film": "amorphous Ga–Zn oxide (Ga:Zn = 2:1)", "defect": "one H in an oxygen vacancy", "method": "Plane-wave PAW DFT in VASP 6.6.1, with the potentials In_d, Ga_d_GW, Zn, O and H, at 450 eV, in a periodic amorphous cell of about 72 metal atoms, made self-consistent at the one k-point (¼, ¼, ¼). Each run begins with a rough one in PBEsol, which in a charged cell gives a BRMIX warning, as it starts from neutral atoms. Every run is a single point at a structure that r²SCAN relaxed in our DFT code, in a cell that a learned potential had quenched. A defect's structure is a minimum from a search about one site. It needn't be the lowest there, nor its charge the stable one. The cell has one defect for about 100 O, and a uniform background cancels any charge. Its O are matched to the perfect film's by the least movement, which also names any vacant site, and a distance from the defect is from the nearest of that site and its H. r²SCAN and LAK are meta-GGAs, and HSE06 is a screened hybrid. A shift is a core electron's binding energy, as XPS sees it, less its element's mean in the perfect cell. An initial-state shift has no hole, and is that of the depth of r²SCAN's 1s level, for the metals too. A shift with the hole comes from the cost in total energy of taking an electron from one atom's O 1s, In 3d, Ga 2p or Zn 2p shell and out of the cell, while the valence electrons relax, without spin, and the atoms and the other core electrons are held. That cost less the 1s level's depth is set against its mean over eight O, or two atoms of that metal, drawn at random from the perfect cell, and the difference is added to the initial-state shift. A defect's cell is aligned with the perfect one on the levels of the half of the atoms that lie furthest from the defect. The atoms described are any hydroxyl's O, the nearest metal to any H on metal and, where electrons are trapped, the nearby metal or pair of metals whose spheres gain most s electrons in r²SCAN. Beside an H, those must also match the metals that hold the electrons in our DFT code. If that leaves no O or no metal, the most changed one is added, which is that within 4 Å whose 1s level the defect moves most, up or down. In, Ga and Zn count as bonded to O within 2.65, 2.35 and 2.5 Å, and to H within 2.45, 2.2 and 2.25, and H to O within 1.3.", "film's_making": "The film is modelled by 8 cubic, periodic and stoichiometric cells of 168 atoms, with no surface and no hydrogen of their own. A learned potential cooled each from a melt, at 10 K/ps from 1,900 to 700 K, at no pressure. r²SCAN relaxed the cells to zero pressure, though a cube keeps a shear stress of about 1 GPa, and aged them: it put a vacancy (neutral, and +2) or a proton at each O, or a hydride beside each metal atom, relaxed, undid that and relaxed again, and kept any form that was over 0.04 eV lower with no O–O or metal–metal bond. A wider search can still find lower ones. A sputtered or ALD film isn't made so, and its structure may differ.", "known_errors": "An initial-state shift can have the wrong sign beside a defect: in our first 450 or so defects, r²SCAN's hole added 0.4 to 1.0 eV at a hydroxyl, and took 0.3 to 1.0 eV from a metal with trapped electrons, 0.2 ± 0.1 from a hydride's metal and 0.1 ± 0.2 from an O beside a vacancy. Beside a charged defect that was alone, with no free carriers, the shifts would be roughly 0.2 eV higher for each positive charge and lower for each negative one, which can be 100% of them, and that isn't added. The few drawn atoms leave the zero of the shifts with a hole unsure by about 0.04 eV, or 8% of a shift of 0.5 eV. In five defects' cells, a cutoff of 600 eV or four k-points moved r²SCAN's shifts by at most 0.01 eV, or 2% of their mean size. Between gases, such shifts were within about 5% of those of PySCF with all electrons, though each metal had only two or three gases. No larger cell was tried, and no second code has repeated a film.", "lab_check": "Against hydroxyls' measured O 1s shifts in eight crystalline hydroxides and oxyhydroxides, r²SCAN's were 14% (0.16 eV) off on average, mostly too small, which passes our bar of 25%. LAK's and HSE06's were 12% off. In amorphous InGaZnO₄, ZnGa₂O₄ and ZnAl₂O₄, seven separations of O 1s from a metal's line, less the same in that metal's own oxide, were 92% (0.23 eV) off in r²SCAN, which misses that bar, though the sources themselves scatter by 0.1 to 0.3 eV. The shifts of metal–metal bonds in GaSe and InSe had the right sign and were 33% too small, but are too few for a test. No shift at a vacancy or a hydride was checked.", "series": "XPS shifts: single H atoms in oxygen vacancies in amorphous Ga–Zn oxide (Ga:Zn = 2:1)", "cell": {"name": "cell 8, site 148", "atoms_with_no_defect": "Ga48 Zn24 O96", "side_Å": 12.94, "film's_density_g/cm³": 5.08}, "charge": "+1", "hydrogen_is": "H on metal", "metals_about_the_vacant_site_in_the_perfect_film": "Ga2Zn", "atoms_within_4_Å_of_the_defect_or_described_below,_by_their_numbers_in_this_cell,_xyz_in_Å": "the vacant site: -0.41 -0.29 -0.29; H 167: 0.00 0.00 0.00; Ga 32: -0.42 0.26 1.51; Zn 49: 1.29 -1.33 -0.50; O 78: 0.41 -1.05 -2.19; Ga 31: -1.14 -0.15 -2.67; Ga 40: -2.79 -1.09 -0.10; O 163: -2.10 -0.60 1.57; O 94: -2.63 0.08 -1.51; O 140: 0.96 -0.19 2.61; O 115: -0.51 2.11 1.78; O 81: 0.65 -2.81 0.46; Zn 62: 2.52 0.53 1.60; O 112: 2.96 -0.73 0.16; O 166: 2.20 2.10 0.50; O 158: -0.50 2.91 -0.89; O 124: -2.36 -2.76 -0.80; Ga 28: 0.64 3.06 0.62; Zn 57: -0.81 -3.73 -0.43; O 141: -1.03 1.48 -3.42; Zn 69: 2.95 1.94 -1.29; Ga 16: 0.06 -2.48 -3.37; O 100: 1.67 2.31 -2.67; Ga 15: -0.08 2.86 -2.66; O 130: -1.44 -1.51 -3.93; Zn 54: -2.24 3.28 -0.32", "about_this_form": ["The film doesn't go back once this defect is undone, so its changes include a lasting rearrangement."], "atoms": [{"line": "O 1s of atom 94", "is": "the most changed O within 4 Å", "neighbours_(and_how_many_O_each_metal_has)": "Ga at 1.84 Å (4 O), Ga at 1.90 Å (4 O), Ga at 1.93 Å (4 O)", "from_the_defect_Å": 2.56, "in_the_perfect_film": "Ga at 1.84 Å (4 O), Ga at 1.85 Å (4 O), Ga at 2.00 Å (5 O)", "moved_from_there_Å": 0.14, "initial-state_shift_in_r²SCAN_eV": 0.98, "of_which_the_change_from_the_perfect_film_eV": 0.94, "shift_with_the_hole_eV": {"r²SCAN": 0.99, "LAK": 1.01, "HSE06": 1.03}}, {"line": "Ga 2p of atom 32", "is": "the nearest metal to an H on metal", "neighbours": "O at 1.82, 1.87 and 1.89 Å; H at 1.59 Å; nearest metal Zn at 2.95 Å", "from_the_defect_Å": 1.59, "in_the_perfect_film": "O at 1.82, 1.83, 1.86 and 1.87 Å; nearest metal Ga at 2.92 Å", "moved_from_there_Å": 0.1, "initial-state_shift_in_r²SCAN_eV": 0.51, "of_which_the_change_from_the_perfect_film_eV": 0.42, "shift_with_the_hole_eV": {"r²SCAN": 0.33, "LAK": 0.33, "HSE06": 0.34}}], "other_atoms_within_4_Å": {"columns": "the atom (and its neighbours), its distance from the defect in Å, its initial-state shift in r²SCAN, and the change in that from the perfect film, in eV", "rows": ["Zn 49 (3 O and 1 H, was 4 O) 1.92 0.20 0.79", "O 78 (Ga2Zn) 2.20 0.23 0.86", "Ga 31 (4 O, was 5 O) 2.49 0.34 0.44", "Ga 40 (4 O) 2.52 0.52 0.56", "O 163 (Ga3) 2.54 1.13 0.65", "O 140 (Ga2Zn) 2.79 0.08 0.01", "O 115 (Ga2Zn) 2.81 0.31 -0.01", "O 81 (GaZn2) 2.84 -0.65 0.23", "Zn 62 (4 O) 3.03 0.11 0.15", "O 112 (GaZn2) 3.06 -0.33 0.29", "O 166 (GaZn2) 3.08 -0.02 0.04", "O 158 (Ga2Zn) 3.08 0.44 0.18", "O 124 (Ga2Zn) 3.19 0.12 0.36", "Ga 28 (4 O) 3.19 0.24 0.10", "Zn 57 (4 O) 3.47 -0.04 0.12", "O 141 (Ga2Zn) 3.65 -0.03 0.25", "Zn 69 (4 O) 3.76 -0.17 -0.01", "Ga 16 (4 O) 3.80 0.22 0.42", "O 100 (Ga2Zn) 3.90 0.18 0.06", "Ga 15 (4 O) 3.91 -0.05 0.11", "O 130 (Ga3) 3.97 0.17 0.26", "Zn 54 (3 O) 3.98 0.89 0.12"]}, "initial-state_shifts_in_r²SCAN_of_the_cell's_95_O": {"mean_change_from_the_perfect_film_of_the_13_within_4_Å_eV": 0.32, "greatest_eV": {"here": 1.27, "at_the_same_sites_in_the_perfect_film": 0.85}, "number_over_+0.8_eV": {"here": 4, "at_the_same_sites_in_the_perfect_film": 1}}, "rough_addition_to_the_shifts_beside_the_defect_if_it_were_alone,_with_no_background_or_free_carriers,_as_a_point_charge_in_the_film's_calculated_static_permittivity_eV": 0.25, "mean_seconds_for_one_hole_on_16_vCPUs,_with_the_last_two_starting_from_r²SCAN's_orbitals": {"the start in PBEsol": 240, "r²SCAN": 295, "LAK": 288, "HSE06": 2532}, "run_times": ["r²SCAN ground state, with core levels and field gradients, in VASP, 2 runs (168 atoms): 654 to 736 s each on 16 vCPUs (AMD EPYC).", "single points with a core hole in r²SCAN, then LAK, then HSE06, in VASP, 2 runs (168 atoms): 3,177 to 3,536 s each on 16 vCPUs (AMD EPYC, Intel Xeon).", "LAK ground state, with core levels and field gradients, in VASP (168 atoms): 797 s on 16 vCPUs (AMD EPYC).", "HSE06 ground state, with core levels and field gradients, in VASP (168 atoms): 4,081 s on 16 vCPUs (AMD EPYC)."]}